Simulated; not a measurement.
{"formula": "Sr2CaAg6", "space_group": "P6/mmm", "property": "plasma frequency and Fermi velocity", "method": {"name": "r²SCAN", "program": "The DFT code and BoltzTraP2 26.3.1", "known_error": "In our tests on 28 metals, its plasma frequencies missed the measured ones by 13% in the median and were mostly too high, most of all in the magnets Fe and FeSn, at 1.7 and 2.6 times the measured."}, "notes": ["BoltzTraP2 interpolated the bands from 3400 irreducible k-points. The sums over the Fermi surface are at 300 K, without spin–orbit coupling. The plasma frequency is Drude's, unscreened. All electrons are taken to have one mean free path λ, which isn't calculated. Correlations that make electrons heavier are left out."], "values": {"plasma_frequency_eV": 5.19, "rms_fermi_velocity_1e5_m_per_s": 8.68, "resistivity_times_mean_free_path_1e-16_ohm_m2": 16.4, "lowest_plasma_frequency_eV": 4.22, "highest_plasma_frequency_eV": 5.61, "resistivity_times_mean_free_path_along_best_axis_1e-16_ohm_m2": 14.3, "resistivity_times_mean_free_path_along_worst_axis_1e-16_ohm_m2": 23.4}, "structure": {"cell": {"a": 8.251, "c": 3.886}, "sites": [["Sr", "2c", "1/3", "2/3", 0], ["Ca", "1a", 0, 0, 0], ["Ag", "6k", 0.331, 0, 0.5]], "relaxed_in": "r²SCAN", "starting_structure": "a calculated one from the Alexandria database"}, "ground_state": {"method": "r²SCAN", "program": "dft", "energy_above_hull_meV_per_atom": 30, "magnetic_order": "none"}, "notes_on_the_results": {"notes": ["The plasma frequency is 5.61 eV in the ab plane and 4.22 along c, with a root mean square of 5.19. On their own k-mesh, these sums have 0.35 states per eV and atom at the Fermi level.", "The resistivity times λ is 14.3 × 10⁻¹⁶ Ω m² in the ab plane and 23.4 along c, with a harmonic mean of 16.4."]}, "run_times": {"this_property": ["r²SCAN single point with band energies, 2 runs (9 atoms, 250 k-points): 20 s (bands at 49 k-points) and 31 s (bands at 90 k-points) on 4 vCPUs (AMD EPYC).", "r²SCAN single point with band energies, 13 runs (9 atoms, 250 k-points): from 12 s (bands at 208 k-points) to 30 s (bands at 850 k-points) on 16 vCPUs (AMD EPYC), summing to 4.4 min.", "BoltzTraP2, band interpolation and Boltzmann transport, 5 runs (9 atoms): from 8 s (6 bands, 49 irreducible k-points) to 24 s (6 bands, 1,248 irreducible k-points) on 4 vCPUs (AMD EPYC), summing to 64 s.", "BoltzTraP2, band interpolation and Boltzmann transport (9 atoms, 6 bands, 3,400 irreducible k-points): 74 s on 32 vCPUs (AMD EPYC).", "Together these used 2.0 vCPU-hours."]}}